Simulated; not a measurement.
{"formula": "La3Mo2N6", "space_group": "I4/mmm", "property": "optical response and colour of a metal", "method": {"name": "r²SCAN", "program": "dft", "known_error": "In our tests on 21 metals, its reflectance near 633 nm missed the measured one by 4 percentage points in the median, but by 19 to 28 in copper, TiN and AuAl₂, and in an earlier test by 38 in VN."}, "notes": ["The spectrum is that of independent particles, without local fields or spin–orbit coupling. The free electrons' damping isn't calculated, but taken as 0.1 eV. The transitions between bands are smeared by 0.1 eV, and their lifetimes, which would smooth peaks and dips, are left out.", "A reflectance is a flat surface's at normal incidence, and the colour is that of its mirror reflection in daylight. They and ε are means over polarisations. The film is free-standing and has that mean ε, and the sunlight is AM1.5G. The sphere is far smaller than the wavelength, and a value for a range is a mean over photon energy. The dip is the lowest clear local minimum from 390 to 750 nm, and its place is only rough.", "r²SCAN misplaces the f levels of La, so the transitions from or to them are unreliable.", "The lowest plasmon is taken as the first energy at which ε₁ rises through zero with an ε₂ under 2, or under 5 if that zero is sharp. The strongest peak of energy loss can lie far higher. Over 8 eV ε₁ often grazes zero, so the plasmon can be many eV wide, and another zero could have counted. Its energy hasn't been tested against measurement."], "values": {"unscreened_plasma_energy_of_free_electrons_eV": 3.62, "least_unscreened_plasma_energy_over_polarisations_eV": 1.14, "polarisation_of_plasmon_and_onset": "across c", "lowest_plasmon_eV": 13.2, "interband_onset_eV": null, "reflectance_percent": {"450 nm": 36, "550 nm": 23, "633 nm": 18, "650 nm": 18}, "permittivity_at_633_nm": {"ε1": 4.0, "ε2": 3.2}, "dip_in_reflectance": {"wavelength_nm": 650, "reflectance_percent": 17}, "interband_ε2": {"0.5 eV": 48, "0.75 eV": 23, "1 eV": 8.5, "1.25 eV": 4.2, "1.5 eV": 4.2, "2 eV": 3.0, "3 eV": 9.9, "5 eV": 7.7}, "colour_CIELAB": {"L*": 55, "a*": 0, "b*": -17, "C*": 17}, "sunlight_absorbed_by_an_opaque_piece_percent": 57, "daylight_through_a_10_nm_film_percent": 65, "width_of_hyperbolic_range_eV": 0.0, "absorption_of_a_small_sphere_in_water_um2_per_um3": {"400 to 700 nm": 9.4, "700 to 1350 nm": 17}, "mean_interband_ε2_from_800_to_2500_nm": 14}, "structure": {"cell": {"a": 4, "c": 20.01}, "sites": [["La", "2a", 0, 0, 0], ["La", "4e", 0, 0, 0.1808], ["Mo", "4e", 0, 0, 0.4002], ["N", "4e", 0, 0, 0.304], ["N", "8g", 0, 0.5, 0.0867]], "relaxed_in": "r²SCAN", "starting_structure": "a calculated one, made by putting other elements into a structure from the Materials Project or the Crystallography Open Database and relaxing it with the learned potential PET-OMat"}, "ground_state": {"method": "r²SCAN", "program": "dft", "energy_above_hull_meV_per_atom": 53, "magnetic_order": "none"}, "notes_on_the_results": {"notes": ["The free electrons' plasma energy is 3.62 eV (4.4 across c and 1.1 along c). The plasmon is given for light polarised across c, where the crystal conducts best. That polarisation's ε₁ first rises through zero at 1.56 eV, but with an ε₂ of 4.4 that is too damped to count as a plasmon. With such a loss a zero counts only if its width is under a fifth of its energy, and this one's width is 0.73 eV. The lowest zero that is sharp, or has little loss, is the plasmon at 13.20 eV.", "Up to 8 eV, the mean ε₂ of the transitions between bands has local peaks of 12 at 3.8 eV and 7.3 at 7.3 eV. For light polarised across c, the ε₂ of the transitions between bands is already over 1 at 0.3 eV, the lowest energy that is looked at, so no onset is given. A clear window, in which it stays under 1 just above the plasmon, is looked for only where the plasmon lies under 5 eV.", "Between 0.5 and 5 eV, a small sphere of it in water absorbs with its most prominent peak at 1.37 eV, where its cross-section for each volume is 34 μm² per μm³ and ε is −3.7 + 3.5i for the polarisation that absorbs most. By 5 eV that cross-section has risen further, to 44. The sphere's plasmon needs ε₁ near −3.5 and a small ε₂.", "From 3.88 eV to 4.55 eV, ε₁ is negative for one polarisation and positive for another, and that is the widest of several such stretches. But to count as hyperbolic it has to be larger in size than ε₂ in both, and no such range is 0.05 eV wide. Within that stretch it comes nearest at 4.24 eV, where ε is −0.94 + 8.1i across c and 5.8 + 7.6i along c."]}, "run_times": {"this_property": ["r²SCAN single point with independent-particle optics (11 atoms, 512 k-points, 144 bands, k·p interpolation between the k-points): 95 s on 4 vCPUs (AMD EPYC)."]}}